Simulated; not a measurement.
{"formula": "YF3", "space_group": "P6_3/m", "property": "point defect", "of": {"defect": "S on F's site"}, "method": {"name": "r²SCAN supercell at one k-point, searched from several starting structures in PBEsol, corrected for its size, and set against HSE06's band edges", "program": "VASP 6.6.1, with our DFT code for the band edges and the permittivity, and pydefect 0.10.1 for the correction", "known_error": "Twenty-four acceptors' levels were 0.26 eV from measured ones on average, and mostly too deep; formation energies were 0.5 eV off for Schottky and Frenkel pairs, nearly all in halides, and a like calculation of neutral oxygen vacancies was 0.8 eV off."}, "notes": ["Charges from +3 to −1 were calculated, in a supercell of 72 atoms whose images lie 10.2 Å apart. There, at one mean-value k-point, away from Γ, VASP relaxed 17 defect structures with PBEsol, and then, with r²SCAN, the best at each charge that the defect held. A relaxation stops, often at its first step in the second functional, once it is predicted to gain under 4 meV more in the first or 8 meV in the second, and that gain is counted. One that runs out of steps may have up to 50 meV left. The size correction (after Kumagai and Oba) uses a static permittivity of 6.4 to 9.0 by axis.", "The remaining notes are on the crystal's structure and ground state.", "The gap of a halide in r²SCAN is typically 25 to 35% too narrow, by our tests."], "caution": "Some of these results are doubtful; see the notes after them.", "values": {"host_band_gap_eV": 10.43, "stable_charges": [3, 2, 1, 0, -1], "further_charges_may_be_stable": true, "transition_levels": [{"charges": "+3/+2", "above_valence_band_eV": 2.66, "below_conduction_band_eV": 7.77}, {"charges": "+2/+1", "above_valence_band_eV": 3.23, "below_conduction_band_eV": 7.2}, {"charges": "+1/0", "above_valence_band_eV": 4.1, "below_conduction_band_eV": 6.33}, {"charges": "0/-1", "above_valence_band_eV": 5.21, "below_conduction_band_eV": 5.22}], "formation_energy_with_fermi_level_at_valence_band_top_eV": {"+3": -7.47, "+2": -4.81, "+1": -1.58, "0": 2.52, "-1": 7.73}, "formation_energy_with_fermi_level_in_mid_gap_eV": 2.51, "growth_for_these_energies": {"favours_the_defect": "most", "chemical_potentials_from_elements_at_0_K_eV": {"S": 0.0, "F": -3.91}, "in_equilibrium_with": ["elemental S", "solid YSF from the Materials Project"]}, "unpaired_electrons": {"+3": 0, "+2": 1, "+1": 2, "0": 1, "-1": 0}, "capture_of_a_carrier": {"charge_before": 0, "captures": "electron", "zero_phonon_line_eV": 5.22, "relaxation_energy_eV": 1.49, "mean_phonon_energy_meV": 44, "huang_rhys_factor": 33.9, "classical_barrier_to_nonradiative_capture_eV": 2.35, "emission_peak_if_radiative_eV": 3.73, "emission_width_at_300_K_eV": 0.72}}, "structure": {"cell": {"a": 5.872, "c": 3.576}, "sites": [["Y", "2c", "1/3", "2/3", 0.25], ["F", "6h", 0.4053, 0.0855, 0.25]], "relaxed_in": "r²SCAN", "starting_structure": "a calculated one from the Open Quantum Materials Database"}, "ground_state": {"method": "r²SCAN", "program": "our DFT code", "energy_above_hull_meV_per_atom": 18, "magnetic_order": "none"}, "notes_on_the_results": {"notes": ["Aligned by the mean electrostatic potential, HSE06's valence-band top lies 1.07 eV below r²SCAN's, and its conduction-band bottom 0.45 eV above r²SCAN's, whose gap is 8.91 eV with the supercell's settings. Unless it is said below, a deep level stays put while those edges move, so its depth changes by that edge's shift.", "At a charge of −1, it has 3 Y at 2.58 to 2.64 Å and 7 F at 2.76 to 3.05 Å, where F had 3 Y at 2.28 to 2.33 Å and 8 F at 2.56 to 2.81 Å (of which 1 F is now 3.19 Å away), and lies 0.7 Å off the site. At a charge of 0, with one unpaired electron and 76% of the atoms' spin on one S, it has 3 Y at 2.68 to 2.90 Å and 9 F at 2.70 to 3.09 Å, where F had 3 Y at 2.28 to 2.33 Å and 8 F at 2.56 to 2.81 Å (of which 1 F is now 3.41 Å away), and lies 0.9 Å off the site. At a charge of +1, with two unpaired electrons and 79% of the atoms' spin on one S, it has 7 F at 2.61 to 3.08 Å and 1 Y at 2.94 Å, where F had 3 Y at 2.28 to 2.33 Å and 8 F at 2.56 to 2.81 Å (of which 2 Y are now 3.24 Å away and 3 F are now 3.26 to 3.77 Å away), and lies 1.3 Å off the site. At a charge of +2, with one unpaired electron and 74% of the atoms' spin on one S, it has 1 F at 1.74 Å, where F had 3 Y at 2.28 to 2.33 Å and 4 F at 2.56 to 2.59 Å (of which 3 Y are now 2.93 to 3.41 Å away and 4 F are now 3.07 to 3.84 Å away), and lies 1.3 Å off the site, and one F atom has moved 1.1 Å towards the defect's site. At a charge of +3, it has 2 F at 1.66 to 1.68 Å, where F had 3 Y at 2.28 to 2.33 Å and 4 F at 2.56 to 2.59 Å (of which 3 Y are now 3.14 to 3.41 Å away and 4 F are now 3.09 to 3.92 Å away), and lies 1.4 Å off the site, and 2 F atoms have moved 0.9 to 1.0 Å towards the defect's site.", "At a charge of 0 the defect can capture an electron from the conduction-band bottom, which frees 5.22 eV. The atoms then move, by 2.5 amu^½ Å in mass-weighted distance, and give 1.49 eV to phonons, so the emission peaks at 3.73 eV. Of that relaxation, 0.54 eV is the correction for the cell's size, mostly for the ions' polarisation beyond it. The motion and its forces are only those within the cell. By the forces that set off that motion, the phonons' mean energy is 44 meV, and so the Huang–Rhys factor is 34. That makes the band 0.60 eV wide at half its height in the cold, and 0.72 eV at 300 K. The two states' parabolas cross 2.3 eV up, which is the classical barrier to capture without light. Any error in HSE06's gap passes into these energies. Stiff modes rule the phonons' mean energy, so the Huang–Rhys factor is a lower bound. The electron is taken from its band's edge, though by this method it first traps itself in this crystal, by 0.99 eV, which would lower the zero-phonon line by as much. In our tests in GaN, this method's emission peaks were 0.15 to 0.9 eV too low.", "F₂ is taken as no richer than at 1000 K and 1 bar, and all else is at 0 K. With the Fermi level less than 2.49 eV above the valence-band top, or less than 2.70 eV below the conduction-band bottom, its energy is below zero, so it would form until it had pushed the Fermi level back.", "The size correction reaches 2.7 eV, so the energy at a charge of +3 is less sure. No charge more positive than +3 was calculated, though it may reach one, so a level may be missing, and the formation energy too high. Each charge's spin was chosen at a k-point that splits degenerate levels, and in PBEsol unless another came close there, so a higher one may be the true one. Only the nearest neighbours are listed, so longer bonds may be left out. HSE06 often makes so wide a gap too narrow, by a few tenths of an eV or, in the widest, by over 2 eV, so levels may lie further from one edge or both than is given, and one just inside the true gap may be missed. The edges' error also passes into the formation energies of charged states, and of those with a shallow or localised carrier.", "The remaining notes are on the crystal's structure and ground state.", "The crystal lies 18 meV per atom above another structure of this formula, a measured one (COD 4124705) in space group Pnma."]}, "run_times": {"this_property": ["Our DFT code, r²SCAN single point (8 atoms, 112 k-points): 5 s on 4 vCPUs (AMD EPYC).", "Our DFT code, HSE06 single point with band energies (8 atoms, 96 k-points, bands at 1 k-point): 14 s on 16 vCPUs (AMD EPYC).", "Our DFT code, r²SCAN single point with band energies (8 atoms, 200 k-points, bands at 4 k-points): 6 s on 4 vCPUs (AMD EPYC).", "Our DFT code, r²SCAN DFPT Γ-point phonons, permittivity and Born charges with their ground state (8 atoms, 112 k-points, further k-points of its own for the field's response): 13 s on 16 vCPUs (AMD EPYC).", "pydefect, finite-size charge corrections, 21 runs: 2 to 4 s each on 4 vCPUs (AMD EPYC), summing to 64 s.", "Its runs, timed or not, include those on the perfect crystal, and any on an element, but not those behind its hull of competing phases."]}}